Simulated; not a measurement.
{"formula": "LaSbO3", "space_group": "P2_1/m", "property": "band gap under pressure", "method": {"name": "r²SCAN+rVV10, from cells of slightly less and more volume with the shape and atoms relaxed, at 0 K", "program": "dft", "known_error": "In our tests of r²SCAN on nine mostly stiff crystals without moments, the gap's dE/d ln V was on average 1.0 eV from the measured one and its dE/dP 7 meV per GPa, though a soft crystal's error per GPa can be many times that."}, "notes": ["Its molecules, chains or layers are only weakly bound to one another, so the modulus, and any slope per GPa, is rough.", "The slopes leave out spin–orbit coupling, which can change them.", "The remaining notes are on the crystal's structure and ground state.", "The gap in r²SCAN+rVV10 is typically 20 to 30% too narrow, by our tests."], "caution": "Some of these results are doubtful; see the notes after them.", "values": {"gap_slope_with_pressure_meV_per_GPa": -470, "gap_slope_with_log_volume_eV": 21.2, "least_direct_gap_slope_with_log_volume_eV": 19.1, "hydrostatic_bulk_modulus_GPa": 45.2}, "structure": {"cell": {"a": 4.205, "b": 5.453, "c": 6.91, "beta": 100.34}, "sites": [["La", "2e", 0.2029, 0.25, 0.3489], ["Sb", "2e", 0.3625, 0.25, 0.8578], ["O", "2e", 0.8439, 0.25, 0.8217], ["O", "4f", 0.2943, 0.5025, 0.6511]], "relaxed_in": "r²SCAN+rVV10", "starting_structure": "a guess, made by putting other elements into another crystal's structure, and relaxing or resizing it with learned potentials"}, "ground_state": {"method": "r²SCAN+rVV10", "program": "dft", "energy_above_hull_meV_per_atom": 73, "band_gap_eV": 1.78, "band_gap_with_spin_orbit_eV": 1.77, "magnetic_order": "none"}, "notes_on_the_results": {"notes": ["With 2% less and more volume (steps of 0.02 in ln V), and the shape and atoms relaxed, the pressure changes by +1.01 and −0.80 GPa, which is a bulk modulus of 45.2 GPa. Each 1% of volume changes a by −0.08%, b by 0.19% and c by 0.64%, and the angles too.", "The r²SCAN+rVV10 gap changes by −423 meV when squeezed and by +427 meV when stretched, so dE/d ln V is 21.25 eV and dE/dP is −470.0 meV per GPa.", "The least direct gap changes by −377 meV when squeezed and by +386 meV when stretched, so its dE/d ln V is 19.07 eV and its dE/dP is −421.9 meV per GPa.", "Its elastic constants didn't settle whether the structure is mechanically stable, and these results are for it with its symmetry kept."]}, "run_times": {"this_property": ["r²SCAN+rVV10 relaxation in a fixed cell, 9 runs (10 atoms, 270 k-points): from 8 s (2 steps) to 54 s (6 steps) on 16 vCPUs, summing to 3.1 min.", "r²SCAN+rVV10 single point with band energies, 2 runs (10 atoms, 72 k-points, bands at 82 k-points): 8 s each on 16 vCPUs (Intel Xeon).", "r²SCAN+rVV10 single point with band energies (10 atoms, 72 k-points, bands at 64 k-points): 25 s on 4 vCPUs (Intel Xeon).", "Together these used 55 vCPU-minutes."]}}